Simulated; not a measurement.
{"material": "amorphous SiO₂/largely crystalline HfO₂ with an oxide layer of 75% Ba and 25% Ta", "family": "dipole layers between amorphous silica and largely crystalline hafnia", "design": {"dopant": "Ta", "codopant": "Ba", "share": 75}, "added_cations_1e14_per_cm2": {"Ba": 5.44, "Ta": 1.81}, "method": "Learned potentials made this structure. NEP89 quenched the two films, and PET-MAD relaxed them, and then, with every mass set to 25 u, melted the middle of the stack at 5000 K, held it at 3200 K for 4.5 ps, cooled it to 1400 K in 9 ps and then to 100 K, and relaxed it. r²SCAN at 500 eV (PAW, Γ point, dipole correction) then relaxed it for up to 12 steps, towards 0.12 eV/Å. Atoms tagged 0 stayed where the potentials put them, and those tagged 2 moved as one body. The undoped stacks' and crystalline oxides' values were calculated beforehand in the DFT code, with the same PAW files. A threshold shift is the vacuum step of a blank, which is the same stack with a layer of HfO₂, less this stack's.", "check_against_measurements": "This method missed its check: for six elements, differences between mean shifts were 0.32 V off, where 0.25 was allowed and predicting no change gives 0.44. That supports a large change's direction, and not its size. The other quantities are unchecked. No measured shift was compared for Ba.", "limits": "There is no silicon channel, gate metal or fixed charge, and the layer was put at the interface by hand. The potentials have no explicit long-range electrostatics. PET-MAD's energies favour large dipoles more than r²SCAN's do, so it probably exaggerates differences between layers. The slab's free faces can set its gap. The melt's height is fixed by an assumed volume for each oxide, which the added thickness mostly repeats.", "note": "This is one small glass. Its step scatters from glass to glass by 0.6 to 1.2 V, depending on the layer, so only the mean of many is a prediction. A state's shares are as the DFT code divides it among the atoms, and another division would give other shares.", "zero_of_the_shifts": "The blank only adds HfO₂ to HfO₂, which should shift nothing, yet its vacuum step lies 0.26 ± 0.05 V from that of the stack with no layer, for an unknown cause. So the zero of these shifts is unsure by about that much, and those from the blank were mostly more negative than the measured ones.", "threshold_shift_of_all_cells_V": {"mean": -1.09, "standard_error": 0.079, "cells": 127, "mean_from_the_stack_with_no_layer": -0.825}, "r2SCAN": {"vacuum_step_hafnia_less_silica_eV": -1.224, "slab_gap_eV": 4.398, "highest_filled_state_shares": {"Si": 0.02, "O": 0.95, "Hf": 0.0, "Ba": 0.02, "Ta": 0.01}, "lowest_empty_state_shares": {"Si": 0.0, "O": 0.39, "Hf": 0.61, "Ba": 0.0, "Ta": 0.0}, "threshold_shift_V": -0.47, "largest_force_left_eV_per_angstrom": 0.049, "dopants": {"Ba": {"effective_coordination_number": 5.74, "oxygen_bond_angstrom": 2.711, "share_of_its_oxygens_on_Si": 0.62, "share_of_its_oxygens_on_Hf": 0.35}, "Ta": {"effective_coordination_number": 4.06, "oxygen_bond_angstrom": 1.883, "share_of_its_oxygens_on_Si": 0.33, "share_of_its_oxygens_on_Hf": 0.33}}, "Si_O_Si_bridges": 42, "oxygens_on_one_Si": 12, "O_O_bonds": 0}, "structure_from_the_learned_potentials": {"cell_angstrom": [10.5, 10.5, 30.0], "elements": "Si O O O O O Si O O O O O Si Si O Si O O O Si O O O Si O Si Si Si O O Si Si O Si Si Si O O O Si Si O Si O O Si O O O O O Si O Si O O O O Si O Si O Si O O O O O O O O O O O O O O O Hf Hf O O O O O Hf Hf Hf Hf O O O O O O O Hf O Hf Hf O Hf O Hf Hf O O O O O Hf O O O O O O Hf O O O Hf O O Hf Hf O Hf O O Hf O Hf Hf O Hf O O O O O O Hf Hf Ba Ba Ba O O Ta O Ba O O O O Ta O O Ba O Ba O", "tags": "1101111100111111100001001000011101100010000010000010101010100010111001111112221212212121112122112122222122211121121221121211111222122122111222111111111111111111111", "positions_angstrom": [[8.044, 2.491, 13.991], [9.597, 8.533, 12.129], [5.498, 1.942, 8.019], [5.494, 8.343, 12.223], [6.585, 2.992, 13.457], [3.638, 7.62, 10.365], [2.467, 6.666, 9.722], [0.238, 6.226, 12.765], [8.62, 5.064, 6.92], [3.021, 6.167, 8.226], [4.523, 3.232, 11.919], [7.118, 4.012, 11.086], [5.221, 7.704, 10.805], [6.157, 3.048, 11.903], [2.297, 4.796, 13.551], [7.327, 3.939, 16.302], [5.849, 6.192, 10.75], [2.45, 4.68, 6.017], [6.457, 4.384, 8.248], [3.416, 8.642, 6.481], [3.221, 0.674, 7.659], [8.195, 5.838, 9.504], [1.993, 8.897, 7.277], [6.089, 3.212, 7.197], [3.982, 3.672, 18.838], [8.752, 9.887, 7.542], [2.376, 6.126, 6.711], [6.188, 8.374, 8.032], [5.011, 3.895, 6.194], [3.68, 1.462, 10.081], [1.35, 5.073, 12.32], [4.325, 1.59, 11.562], [9.232, 0.253, 6.242], [7.356, 5.602, 10.871], [9.381, 7.108, 12.782], [0.744, 7.982, 7.803], [3.233, 3.182, 8.012], [9.786, 8.64, 7.714], [1.148, 7.586, 9.346], [7.53, 5.58, 8.036], [8.826, 3.444, 6.821], [0.48, 1.343, 7.86], [0.002, 1.269, 6.3], [3.533, 9.895, 5.45], [2.043, 5.628, 10.886], [3.462, 3.5, 6.413], [7.404, 2.807, 6.35], [4.726, 8.61, 7.414], [8.807, 0.345, 8.861], [3.287, 2.171, 5.506], [6.324, 9.29, 15.318], [3.953, 1.818, 8.561], [0.747, 1.186, 12.916], [2.821, 0.724, 6.053], [0.506, 3.745, 11.884], [9.991, 2.781, 5.893], [6.028, 1.498, 11.328], [9.069, 2.975, 8.363], [9.657, 7.901, 15.626], [6.768, 6.92, 7.614], [9.789, 1.638, 8.92], [0.836, 6.633, 6.873], [10.469, 2.226, 12.019], [7.237, 9.408, 7.368], [3.702, 0.7, 12.662], [10.247, 1.738, 10.453], [8.924, 2.32, 12.656], [3.229, 7.18, 5.8], [1.272, 0.677, 5.539], [8.122, 6.248, 12.136], [8.502, 3.604, 15.074], [6.066, 8.553, 9.645], [9.254, 7.21, 18.888], [1.175, 1.956, 20.494], [1.372, 0.122, 18.852], [10.212, 5.444, 24.5], [2.155, 5.45, 24.54], [7.723, 3.702, 22.732], [2.635, 1.924, 18.989], [1.007, 0.195, 24.12], [0.08, 6.665, 16.196], [10.249, 3.694, 22.543], [2.156, 8.944, 24.54], [6.406, 5.588, 20.651], [4.956, 5.456, 24.482], [10.494, 0.234, 20.402], [3.587, 8.949, 23.005], [10.404, 3.539, 20.418], [2.935, 5.517, 18.925], [3.89, 8.94, 20.898], [4.958, 1.956, 24.483], [1.125, 9.028, 20.733], [10.249, 7.196, 22.544], [4.998, 7.201, 22.523], [3.861, 0.215, 18.922], [6.832, 0.046, 18.008], [8.84, 5.452, 23.028], [1.564, 7.013, 19.366], [8.839, 1.952, 23.027], [1.007, 7.197, 24.122], [7.725, 7.204, 22.732], [6.248, 0.204, 24.115], [4.957, 8.953, 24.479], [2.58, 8.929, 19.247], [1.008, 3.696, 24.122], [2.469, 0.196, 22.722], [4.997, 3.699, 22.527], [4.036, 7.319, 18.863], [1.359, 4.33, 19.306], [3.859, 5.44, 20.814], [6.249, 3.703, 24.115], [9.419, 3.235, 18.73], [6.438, 9.13, 20.283], [7.397, 5.454, 24.544], [3.906, 1.996, 20.886], [2.471, 3.699, 22.725], [10.212, 8.952, 24.499], [8.007, 8.901, 18.809], [9.079, 1.903, 20.895], [2.159, 1.945, 24.54], [8.862, 8.768, 16.732], [6.249, 7.204, 24.112], [9.338, 5.413, 20.767], [2.588, 5.816, 16.864], [5.364, 7.317, 20.348], [7.858, 5.579, 19.122], [1.991, 2.297, 17.175], [3.588, 1.949, 23.008], [7.4, 1.955, 24.55], [7.721, 0.205, 22.733], [5.286, 3.707, 20.403], [7.397, 8.955, 24.546], [3.587, 5.451, 23.007], [5.144, 0.204, 20.444], [2.468, 7.199, 22.72], [8.839, 8.955, 23.026], [9.081, 8.96, 20.764], [5.946, 4.469, 15.733], [6.389, 1.75, 20.353], [4.996, 0.202, 22.526], [10.217, 1.946, 24.496], [10.247, 0.192, 22.541], [10.436, 7.342, 20.465], [7.845, 1.923, 18.948], [5.647, 7.0, 14.61], [1.81, 9.388, 12.63], [0.394, 0.344, 16.53], [2.281, 8.759, 17.188], [4.928, 1.15, 15.921], [1.956, 7.41, 15.983], [8.784, 7.348, 14.344], [3.748, 3.157, 14.913], [9.184, 0.24, 18.833], [7.841, 1.025, 14.669], [6.75, 7.219, 18.711], [0.49, 8.727, 15.048], [6.524, 0.412, 16.106], [3.068, 7.674, 14.581], [6.875, 3.775, 19.125], [0.224, 4.233, 16.687], [8.12, 5.068, 17.161], [7.517, 9.969, 12.304], [7.351, 2.394, 16.963]]}, "structure_after_r2SCAN": {"cell_angstrom": [10.5, 10.5, 30.0], "elements": "Si O O O O O Si O O O O O Si Si O Si O O O Si O O O Si O Si Si Si O O Si Si O Si Si Si O O O Si Si O Si O O Si O O O O O Si O Si O O O O Si O Si O Si O O O O O O O O O O O O O O O Hf Hf O O O O O Hf Hf Hf Hf O O O O O O O Hf O Hf Hf O Hf O Hf Hf O O O O O Hf O O O O O O Hf O O O Hf O O Hf Hf O Hf O O Hf O Hf Hf O Hf O O O O O O Hf Hf Ba Ba Ba O O Ta O Ba O O O O Ta O O Ba O Ba O", "tags": "1101111100111111100001001000011101100010000010000010101010100010111001111112221212212121112122112122222122211121121221121211111222122122111222111111111111111111111", "positions_angstrom": [[8.256, 2.767, 13.685], [9.534, 8.591, 11.733], [5.498, 1.942, 8.019], [5.608, 8.429, 12.196], [6.681, 3.039, 13.336], [3.68, 7.758, 10.311], [2.542, 6.743, 9.701], [0.226, 6.35, 12.508], [8.62, 5.064, 6.92], [3.021, 6.167, 8.226], [4.503, 3.232, 11.934], [7.026, 4.067, 10.974], [5.262, 7.796, 10.798], [6.137, 3.071, 11.819], [2.104, 4.922, 13.577], [7.706, 4.432, 15.844], [5.823, 6.264, 10.694], [2.45, 4.68, 6.017], [6.457, 4.384, 8.248], [3.416, 8.642, 6.481], [3.221, 0.674, 7.659], [8.202, 5.859, 9.487], [1.993, 8.897, 7.277], [6.089, 3.212, 7.197], [4.473, 4.17, 18.172], [8.752, 9.887, 7.542], [2.376, 6.126, 6.711], [6.188, 8.374, 8.032], [5.011, 3.895, 6.194], [3.648, 1.478, 10.076], [1.357, 5.191, 12.208], [4.309, 1.59, 11.553], [9.232, 0.253, 6.242], [7.316, 5.653, 10.829], [9.374, 7.231, 12.524], [0.744, 7.982, 7.803], [3.233, 3.182, 8.012], [9.786, 8.64, 7.714], [1.182, 7.619, 9.351], [7.53, 5.58, 8.036], [8.826, 3.444, 6.821], [0.48, 1.343, 7.86], [0.002, 1.269, 6.3], [3.533, 9.895, 5.45], [2.212, 5.712, 10.886], [3.462, 3.5, 6.413], [7.404, 2.807, 6.35], [4.726, 8.61, 7.414], [8.807, 0.345, 8.861], [3.287, 2.171, 5.506], [6.62, 9.815, 14.967], [3.953, 1.818, 8.561], [0.73, 1.409, 12.942], [2.821, 0.724, 6.053], [0.633, 3.847, 11.648], [9.991, 2.781, 5.893], [5.999, 1.524, 11.262], [9.069, 2.975, 8.363], [9.898, 8.29, 15.242], [6.768, 6.92, 7.614], [9.789, 1.638, 8.92], [0.836, 6.633, 6.873], [10.557, 2.363, 11.876], [7.237, 9.408, 7.368], [3.676, 0.652, 12.599], [10.432, 1.685, 10.384], [8.962, 2.559, 12.265], [3.229, 7.18, 5.8], [1.272, 0.677, 5.539], [8.102, 6.277, 12.084], [8.757, 4.043, 14.54], [6.098, 8.615, 9.626], [9.735, 7.731, 18.34], [1.688, 2.454, 19.836], [1.862, 0.612, 18.167], [10.772, 5.958, 23.858], [2.715, 5.963, 23.897], [8.283, 4.215, 22.089], [3.131, 2.386, 18.359], [1.567, 0.708, 23.478], [0.375, 7.128, 15.872], [10.809, 4.207, 21.9], [2.716, 9.457, 23.897], [6.937, 6.098, 20.067], [5.516, 5.969, 23.839], [11.021, 0.735, 19.738], [4.147, 9.462, 22.362], [10.946, 4.069, 19.784], [3.435, 6.014, 18.263], [4.412, 9.444, 20.23], [5.518, 2.469, 23.84], [1.665, 9.542, 20.066], [10.809, 7.709, 21.901], [5.558, 7.714, 21.88], [4.362, 0.694, 18.282], [7.139, 0.582, 17.748], [9.4, 5.965, 22.385], [2.085, 7.516, 18.718], [9.399, 2.465, 22.384], [1.567, 7.71, 23.479], [8.285, 7.717, 22.089], [6.808, 0.717, 23.472], [5.517, 9.467, 23.836], [3.1, 9.439, 18.566], [1.568, 4.209, 23.479], [3.029, 0.709, 22.079], [5.557, 4.212, 21.884], [4.555, 7.818, 18.168], [1.867, 4.862, 18.685], [4.385, 5.968, 20.152], [6.809, 4.216, 23.472], [9.881, 3.816, 18.149], [6.971, 9.557, 19.813], [7.957, 5.967, 23.902], [4.419, 2.49, 20.218], [3.031, 4.212, 22.082], [10.772, 9.466, 23.856], [8.492, 9.4, 18.334], [9.619, 2.416, 20.266], [2.719, 2.459, 23.897], [9.154, 9.278, 16.271], [6.809, 7.717, 23.469], [9.88, 5.924, 20.162], [3.061, 6.294, 16.219], [5.85, 7.791, 19.72], [8.372, 6.082, 18.563], [2.418, 2.804, 16.581], [4.148, 2.462, 22.365], [7.96, 2.468, 23.907], [8.281, 0.719, 22.09], [5.762, 4.207, 19.774], [7.957, 9.468, 23.903], [4.147, 5.964, 22.364], [5.721, 0.688, 19.757], [3.028, 7.712, 22.077], [9.399, 9.468, 22.383], [9.641, 9.493, 20.164], [6.301, 4.993, 15.377], [6.906, 2.304, 19.869], [5.556, 0.715, 21.883], [10.777, 2.459, 23.853], [10.807, 0.706, 21.898], [10.99, 7.85, 19.841], [8.357, 2.464, 18.476], [5.737, 7.501, 14.719], [1.729, 9.54, 12.066], [0.804, 0.848, 15.763], [2.755, 9.225, 16.489], [5.289, 1.666, 15.62], [2.208, 7.837, 15.407], [8.923, 7.638, 14.092], [4.12, 3.732, 14.755], [9.644, 0.759, 18.209], [8.299, 1.351, 14.466], [7.241, 7.719, 18.108], [0.668, 9.075, 14.514], [6.861, 0.903, 15.831], [3.128, 7.971, 13.87], [7.348, 4.293, 18.544], [0.625, 4.638, 15.935], [8.574, 5.566, 16.598], [7.576, 10.093, 12.313], [7.728, 2.882, 16.499]]}, "run_times": ["melt and quench of 2 cells with the learned potential PET-MAD, 64 runs (163 atoms): 2,052 to 5,131 s each on 4 vCPUs (AMD EPYC, Intel Xeon).", "r²SCAN relaxation, 128 runs (163 atoms): 124 to 1,197 s each on 16 vCPUs (AMD EPYC, Intel Xeon).", "HSE06 single point, 4 runs (163 atoms): 412 to 1,347 s each on 16 vCPUs (AMD EPYC, Intel Xeon)."]}